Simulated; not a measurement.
{"formula": "CsSnCl3", "space_group": "Pm-3m", "property": "relaxed structure and ground state", "method": {"name": "B3LYP", "program": "dft", "in_general": "The crystal is relaxed with density functional theory in a plane-wave PAW code, using B3LYP, a hybrid functional that was fitted to molecules, with a fifth of exact exchange, with spin. DFT starts from a learned potential's guess (PET-MAD or PET-OMat) where that lies near the starting structure, and from the starting structure too where the guess goes far. A few collinear magnetic orders are tried wherever a moment survives, and the relaxation keeps the starting symmetry unless such an order lowers it. All this is at 0 K, for perfectly ordered crystals, without zero-point energy, spin–orbit coupling, a Hubbard U or long-range dispersion forces. Here r²SCAN relaxes each crystal first and searches its magnetic orders. B3LYP then relaxes it again on a coarser k-mesh, and its energy is corrected to the usual mesh by the change that r²SCAN shows between the two. In HSE06, where we tested it, that leaves an error of about 2 meV per atom in an insulator, and up to 20 in a metal. Where both functionals give a crystal no moments and a gap of over 0.15 eV, and r²SCAN shows that the coarser mesh displaces its structure, that is corrected in the same way."}, "structure": {"cell": {"a": 5.696}, "sites": [["Cs", "1a", 0, 0, 0], ["Sn", "1b", 0.5, 0.5, 0.5], ["Cl", "3c", 0, 0.5, 0.5]], "relaxed_in": "B3LYP", "starting_structure": "a calculated one from the Materials Project", "before_relaxation": {"space_group": "Pm-3m", "cell": {"a": 5.565}, "sites": [["Cs", "1a", 0, 0, 0], ["Sn", "1b", 0.5, 0.5, 0.5], ["Cl", "3c", 0, 0.5, 0.5]]}}, "values": {"volume_Å3_per_atom": 36.96, "density_g_per_cm3": 3.22, "formation_energy_eV_per_atom": -1.567, "band_gap_eV": 2.19, "least_direct_gap_eV": 2.19, "magnetic_order": "none"}, "notes_on_the_results": {"notes": ["Relaxed CsSnCl₃: space group Pm-3m, 5 atoms in the primitive cell, 36.96 Å³ per atom, 3.22 g/cm³", "Neighbours: Cs has 12 Cl at 4.03 Å [CsCl₁₂ cuboctahedron]. Sn has 6 Cl at 2.85 Å [SnCl₆ octahedron]. Cl has 2 Sn at 2.85 Å (180° apart) and 4 Cs at 4.03 Å.", "Formation energy: −1.567 eV per atom, from bcc Cs (space group Im-3m), grey Sn (space group Fd-3m) and Cl₂ molecules.", "Magnetism: no moments.", "r²SCAN had relaxed the crystal to 34.48 Å³ per atom.", "Band gap (B3LYP): 2.19 eV, direct, at R. On this structure r²SCAN's gap is 1.38 eV, and direct."]}, "run_times": {"this_calculation": ["r²SCAN single point, 3 runs (5 atoms): from 4 s (54 k-points, spin-polarised) to 8 s (256 k-points) on 4 vCPUs (Intel Xeon), summing to 19 s.", "r²SCAN relaxation, 2 runs (5 atoms): 3 s (108 k-points, 2 steps) and 4 s (256 k-points, 4 steps) on 4 vCPUs (AMD EPYC 9R45).", "B3LYP relaxation (5 atoms, 54 k-points, 5 steps): 30 s on 16 vCPUs (Intel Xeon).", "r²SCAN single point with band energies, 2 runs (5 atoms, 54 k-points): 7 s (bands at 2 k-points) and 10 s (bands at 28 k-points) on 4 vCPUs (Intel Xeon).", "B3LYP single point with band energies (5 atoms, 5×5×5 k-mesh, bands at 1 k-point): 24 s on 16 vCPUs (Intel Xeon).", "Together these used 17 vCPU-minutes."]}}